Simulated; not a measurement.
{"formula": "AgCoPO4", "space_group": "I-4", "property": "orbital make-up of the electronic states", "method": {"name": "r²SCAN+U (U = 2.3 eV on Co), with Löwdin's projections of the states", "program": "our DFT code", "known_error": "In our tests on eleven compounds of Cr to Ni, VASP's U, which acts on other orbitals than our DFT code's, gave the d states 1 to 9 points more of the valence edge, in one made the lowest empty state another band's, and moved the d states' centre up by up to 0.4 eV and the anion's p down by up to 0.6 in the five where those were compared, while another choice of orbitals often changes a share by 10 to 60% of itself."}, "notes": ["Our DFT code projects the states on free atoms' orbitals, made orthogonal by Löwdin's method, and our own script averages over energy, so counts and shares are approximate.", "A shell's centre is the mean energy of the middle 80% of its filled states, over all its element's atoms, and its marks are the means around their 10% and 90% points. Its count includes its share of the bonds, so a formally empty shell has one too.", "What a shell has below the lowest energy that is counted, as in the 2s bands of N, O and F, is left out, so its count can be short.", "Energies are from the valence-band top, and states are counted down to −12 eV. A shell may have gaps between its marks, so its centre is a mean and needn't be a level. Weight in a distant band can pull a mark far out, and the centre too.", "The U lowers the filled states of the shell that it acts on and raises the empty ones, so these figures depend on its size.", "The shares of the highest filled and the lowest empty state are means over any states that are degenerate with them. Those within 0.3 eV can differ, since a flatter band nearby can outweigh that state.", "The remaining notes are on the crystal's structure and ground state.", "In our tests on oxides, the gap in r²SCAN with a U missed measured ones by 0.5 eV on average, and was about as often too wide as too narrow.", "r²SCAN+U can choose the wrong magnetic order, or give one to a crystal that really has none."], "caution": "Some of these results are doubtful; see the notes after them.", "structure": {"cell": {"a": 5.193, "c": 7.44}, "sites": [["Ag", "2a", 0, 0, 0], ["Co", "2b", 0, 0, 0.5], ["P", "2c", 0, 0.5, 0.25], ["O", "8g", 0.1382, 0.2962, 0.3661]], "relaxed_in": "r²SCAN+U (U = 2.3 eV on Co)", "starting_structure": "a calculated one from the Alexandria database"}, "values": {"filled_shells": {"Ag 4d": {"electrons_per_atom": 9.9, "centre_eV": -1.49, "lower_mark_eV": -3.3, "upper_mark_eV": -0.6}, "Co 3d": {"electrons_per_atom": 7.2, "centre_eV": -2.91, "lower_mark_eV": -5.9, "upper_mark_eV": -0.8}, "P 3p": {"electrons_per_atom": 1.1, "centre_eV": -6.39, "lower_mark_eV": -7.2, "upper_mark_eV": -3.3}, "O 2p": {"electrons_per_atom": 5.1, "centre_eV": -4.2, "lower_mark_eV": -7.4, "upper_mark_eV": -1.3}}, "shares_within_0.3_eV_of_the_valence_band_top_percent": {"Ag 4d": 44, "O 2p": 38, "Co 3d": 16, "the rest": 2}, "shares_within_0.3_eV_of_the_conduction_band_bottom_percent": {"O 2p": 3, "Co 3d": 1, "Ag 4d": 1, "the rest": 95}, "shares_of_the_highest_filled_state_percent": {"O 2p": 44, "Ag 4d": 32, "Co 3d": 22, "P 3p": 1, "the rest": 2}, "shares_of_the_lowest_empty_state_percent": {"O 2p": 1, "Ag 4d": 1, "the rest": 98}}, "ground_state": {"method": "r²SCAN+U", "program": "our DFT code", "energy_above_hull_meV_per_atom": 23, "magnetic_order": "antiferromagnetic"}, "notes_on_the_results": {"notes": ["The rest of the states lies in shells that aren't named, such as most elements' outer s, or in no orbital, as between the atoms. At the conduction-band bottom it is so large that the named shells are a poor description. Most metals' empty p shells aren't projected on, so their neighbours' counts and shares take in part of that weight.", "The remaining notes are on the crystal's structure and ground state.", "The crystal lies 23 meV per atom above another structure of this formula, a measured one (COD 1007137) in space group P-1.", "The electrons with a U may settle in several states, and this is the lowest that a search found in this cell."]}, "run_times": {"this_property": ["Our DFT code, r²SCAN+U single point with density of states (14 atoms, 100 k-points, 968-point k-mesh for the density of states, spin-polarised): 36 s on 16 vCPUs (AMD EPYC)."]}}